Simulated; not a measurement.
{"title": "an adsorbed AlBr₂ taking Br from the terrace, and leaving as AlBr₃, on Al(111) with 4 Br on the cell's terrace", "sort": "a metal adatom's uptake of a ligand, and its desorption", "process": "chemical etching, by neutral molecules or atoms in a vacuum, with no ions, light or solvent", "equation": "*AlBr₂ + *Br → AlBr₃(g)", "notation": "A star marks an atom or group that is bound to the metal, and (g) one molecule in the gas. The adatom is written with every ligand that touches it, whether or not that also touches the terrace.", "surface": "Al(111), with one Al adatom as *AlBr₂, and 4 further Br on the terrace in each cell (3.6 per nm²). A learned potential relaxed 240 arrangements, and DFT 3 of the lowest that have just those ligands on the adatom, a further Br near it and a whole terrace. The lowest that kept those ligands and the terrace in DFT is used, and another form may be lower.", "series": [{"series": "A metal's adatom takes a ligand from the terrace and desorbs (the element that it takes: Br; the atoms of that element that it already has: 2; its other ligands, which are O atoms: 0; the atoms of that element on the cell's terrace: 4)", "what_changes": "the metal and its face", "here": "Al on Al(111)"}, {"series": "A metal's adatom takes a ligand from the terrace and desorbs (the metal and its face: Al on Al(111); the atoms of that element that it already has: 2; its other ligands, which are O atoms: 0; the atoms of that element on the cell's terrace: 4)", "what_changes": "the element that it takes", "here": "Br"}, {"series": "A metal's adatom takes a ligand from the terrace and desorbs (the metal and its face: Al on Al(111); the element that it takes: Br; its other ligands, which are O atoms: 0; the atoms of that element on the cell's terrace: 4)", "what_changes": "the atoms of that element that it already has", "here": 2}, {"series": "A metal's adatom takes a ligand from the terrace and desorbs (the metal and its face: Al on Al(111); the element that it takes: Br; the atoms of that element that it already has: 2; its other ligands, which are O atoms: 0)", "what_changes": "the atoms of that element on the cell's terrace", "here": 4}], "method": {"slab": "The slab was cut from the bulk crystal, with 4 atomic layers. The lowest 2 are held at the bulk's places. For this record DFT relaxed all but the 32 held atoms of the slab's 71 (Al₆₅Br₆), in a periodic cell of 11.28 by 11.28 Å at 120° (1.10 nm²) that is 25 Å high.", "dft": "Plane-wave PAW DFT, with a cutoff of 510 eV (around which the plane waves fade out), a 3×3 mesh of k-points centred on Γ, Gaussian smearing of 0.2 eV and a dipole correction. Each gas is one molecule in a box, at the same cutoff. Structures were converged on r²SCAN+rVV10's own forces, to 0.03 eV/Å unless a doubt says otherwise, by our optimiser, in which a learned potential only chooses the next point. Each energy is then a single point with a search for lower electronic states, magnetic ones included. The values in rev-vdW-DF2 and RPBE are such single points on r²SCAN+rVV10's structures, and not those methods' own minima or saddles. RPBE has no dispersion term, so can put a state that dispersion binds, as it does a large adsorbed molecule, far too high. The values on a finer k-mesh are single points on the same structures.", "search": "Paths were searched with the potential PET-MAD (PET-MAD-S 1.6, learned from r²SCAN without spin), with D3(BJ) added. From 4 choices of reacting atoms it relaxed 379 poses with the bonds half made, tried to climb from 23 of them to saddles, and drove the bonds from 40 other starts, and found 39 paths, repeats included. The choices were of these sorts: with Br pulled along the terrace; with Br pulled off the terrace. 4 of the lowest paths were then tried in DFT. The record gives the lowest, preferring those without side reactions. Each saddle has a negative curvature in DFT, and was followed down on both sides. A lower path, or another reaction altogether, may exist. Beside those counts, a second search from 58 new starts, with another learned potential, offered DFT two further paths. The path that is given came from it.", "zero_point_terms": "They are harmonic, from the vibrations of 7 atoms at and around the reacting bonds, with all the others held.", "warnings": "The optimiser's points go through the program's interface for dynamics, which can warn of a trajectory's energy whenever the search jumps to an unrelated structure. A real change of electronic state at a given structure shows against its single point, and is then listed as a doubt."}, "known_errors": ["This sort of step hasn't been checked against measurements. In a related check of 14 measured bonds of H, O, Cl and I atoms to metals, r²SCAN+rVV10 overbound by a mean 12% (28% in the four with a halogen), where RPBE erred by 5%.", "In 25 such steps whose site and path were searched again, from other seeds and harder, the barrier moved by a mean 0.09 eV (16%). It fell by 0.1 to 0.2 eV in four, and rose by 0.1 to 0.5 eV in six. ", "Energies are electronic ones, extrapolated to no smearing, with no zero-point, thermal or entropy terms and no spin–orbit coupling. They hold for this slab and coverage, and the slab's size wasn't varied for this case.", "The adatom stands for one that a step edge, an ion or earlier etching has supplied, and the cost of making it isn't included. Real metals often etch through a thicker reacted layer, or as dimers and trimers, which weren't calculated."], "reacting_bonds": {"mechanism_searched": "The adatom binds one more Br, which may also stay bound to the terrace. The path ends at the adsorbed AlBr₃, if that has a minimum, and the desorption is then given only as an energy.", "bonds_to_form": ["Al65–Br68"]}, "outcome": "One saddle was found on the path. The step's largest rise is from the path's end to the products apart. At the path's end the new ligand is on 1 terrace atom.", "values": [{"quantity": "barrier", "definition": "The energy of the saddle less that of the surface before the step.", "eV": {"r²SCAN+rVV10": 0.04, "rev-vdW-DF2": 0.01, "RPBE": 0.02, "r²SCAN+rVV10 on a finer k-mesh": 0.03}, "agreement": "The slab's 2 methods with dispersion span 0.03 eV.", "zero_point_term_to_add_eV": {"r²SCAN+rVV10": -0.01}}, {"quantity": "reverse barrier", "definition": "The energy of the saddle less that of the path's end.", "eV": {"r²SCAN+rVV10": 0.38, "rev-vdW-DF2": 0.34, "RPBE": 0.32, "r²SCAN+rVV10 on a finer k-mesh": 0.37}, "agreement": "The slab's 2 methods with dispersion span 0.04 eV, or 11% of r²SCAN+rVV10's value.", "zero_point_term_to_add_eV": {"r²SCAN+rVV10": -0.01}}, {"quantity": "largest rise", "definition": "Each method's own largest rise from one state to a later one, between the reactants and the products, among the states that it calculated. In r²SCAN+rVV10 it's from the path's end to the products apart.", "eV": {"r²SCAN+rVV10": 1.41, "rev-vdW-DF2": 1.48, "RPBE": 0.3, "r²SCAN+rVV10 on a finer k-mesh": 1.38}, "agreement": "The slab's 2 methods with dispersion span 0.07 eV, or 5% of r²SCAN+rVV10's value.", "zero_point_term_to_add_eV": {"r²SCAN+rVV10": 0.0}}, {"quantity": "reaction energy", "definition": "The energy of the products apart less that of the surface before the step. It's negative where the step releases energy. The surface after is the lowest of 6 relaxed forms.", "eV": {"r²SCAN+rVV10": 1.07, "rev-vdW-DF2": 1.16, "RPBE": 0.0, "r²SCAN+rVV10 on a finer k-mesh": 1.03}, "agreement": "The slab's 2 methods with dispersion agree on the sign, and span 0.09 eV, or 8% of r²SCAN+rVV10's value.", "zero_point_term_to_add_eV": {"r²SCAN+rVV10": 0.0}}, {"quantity": "reaction energy before anything leaves", "definition": "The energy of the path's end less that of the surface before the step. The path's end may not be the adsorbed product's lowest form.", "eV": {"r²SCAN+rVV10": -0.34, "rev-vdW-DF2": -0.32, "RPBE": -0.3, "r²SCAN+rVV10 on a finer k-mesh": -0.35}, "agreement": "The slab's 2 methods with dispersion agree on the sign, and span 0.02 eV, or 6% of r²SCAN+rVV10's value. RPBE, without dispersion, has the same sign as r²SCAN+rVV10.", "zero_point_term_to_add_eV": {"r²SCAN+rVV10": 0.01}}, {"quantity": "desorption energy of what leaves", "definition": "The energy of the products apart less that of the path's end. It includes the surface's relaxation afterwards, and no barrier to it was searched for. The path's end may not be the adsorbed product's lowest form.", "eV": {"r²SCAN+rVV10": 1.41, "rev-vdW-DF2": 1.48, "RPBE": 0.3, "r²SCAN+rVV10 on a finer k-mesh": 1.38}, "agreement": "The slab's 2 methods with dispersion agree on the sign, and span 0.07 eV, or 5% of r²SCAN+rVV10's value. RPBE, without dispersion, has the same sign as r²SCAN+rVV10.", "zero_point_term_to_add_eV": {"r²SCAN+rVV10": 0.0}}], "rate_constants": {"about": "log₁₀ of rates in s⁻¹ over one saddle at one site, by harmonic transition-state theory. Each takes its method's energies, and r²SCAN+rVV10's quantum vibrations of the atoms that the zero-point terms cover, with those under 50 cm⁻¹ raised to that. The spread is that of the methods with dispersion. It isn't the whole error, since tunnelling, other paths, anharmonic motion and the other atoms' entropy are left out. None is given where a barrier is too low for the theory, or from a molecule that the method binds by under 3kT. They haven't been checked against measurements, and aren't rates of growth or etching.", "tables": [{"of": "Backwards from the path's end over the saddle.", "rates": [{"celsius": 25, "log10_per_second": {"r²SCAN+rVV10": 6.6, "rev-vdW-DF2": 7.3, "RPBE": 7.6}, "spread_in_decades": 0.7}, {"celsius": 250, "log10_per_second": {"r²SCAN+rVV10": 9.4, "rev-vdW-DF2": 9.8, "RPBE": 9.9}, "spread_in_decades": 0.4}, {"celsius": 600, "log10_per_second": {"r²SCAN+rVV10": 10.8, "rev-vdW-DF2": 11.1, "RPBE": 11.2}, "spread_in_decades": 0.3}]}]}, "notes": ["In the surface after the step the other adsorbed Br atoms are in the lowest arrangement that was relaxed for this record, so the energies to the gas include their rearranging.", "A separate search found no form of the adsorbed product that lies more than 0.05 eV below the path's end in r²SCAN+rVV10."], "states": {"about": "All of these are r²SCAN+rVV10's, unless a key names another method. An atom's number is its place in the cell, and a bonded neighbour is any atom within about 1.3 times the sum of the covalent radii, which at a saddle can be a mere contact. Energies count from the surface before the step, with any arriving gas far away. An imaginary wavenumber is from DFT's curvature along a direction that the optimiser's model gave, so its size is a lower limit. Bader's charges are left out where their basins were doubtful, and on a slab with covalent bonds between like atoms, where their signs can mislead. Löwdin's are on another scale, and are too positive by the electrons that their orbitals miss, as their mean shows. Where a molecule has no bound empty level, its LUMO is a state of its box. The dipole is the whole cell's, and is positive where its positive end is on top.", "in_order": [{"state": "the surface before the step", "is": "a minimum", "energy_eV": 0.0, "lengths_Å": {"Al65–Br68": 4.05}, "bonded_neighbours_Å": {"Al65": "Br66 2.25, Br67 2.40, Al49 2.63, Al53 2.65, Al52 3.16", "Br68": "Al61 2.36"}, "loewdin_charges_e": {"Al65": 0.47, "Br68": -0.23, "mean of all atoms": 0.05}, "work_function_eV": 5.28, "dipole_e_Å": -0.74}, {"state": "the path's start", "is": "a minimum", "energy_eV": -0.01, "lengths_Å": {"Al65–Br68": 4.09}, "other_bonds_since_the_reactants": "Al60–Br69 parted"}, {"state": "the saddle", "is": "a saddle", "energy_eV": 0.04, "lengths_Å": {"Al65–Br68": 3.32}, "imaginary_wavenumber_per_cm": 93, "bonded_neighbours_Å": {"Al65": "Br66 2.25, Br67 2.37, Al49 2.55, Al53 2.91", "Br68": "Al61 2.40"}, "loewdin_charges_e": {"Al65": 0.51, "Br68": -0.2, "mean of all atoms": 0.05}, "work_function_eV": 5.32, "dipole_e_Å": -0.77, "other_bonds_since_the_reactants": "Al60–Br69 parted"}, {"state": "the path's end", "is": "a minimum", "energy_eV": -0.34, "lengths_Å": {"Al65–Br68": 2.4}, "bonded_neighbours_Å": {"Al65": "Br66 2.28, Br67 2.38, Br68 2.40, Al49 2.55", "Br68": "Al65 2.40, Al61 2.70"}, "loewdin_charges_e": {"Al65": 0.57, "Br68": -0.11, "mean of all atoms": 0.05}, "work_function_eV": 5.23, "dipole_e_Å": -0.73, "other_bonds_since_the_reactants": "Al53–Al65 and Al60–Br69 parted"}, {"state": "the surface after the step", "is": "a minimum", "loewdin_charges_e": {"mean of all atoms": 0.05}, "work_function_eV": 5.05, "dipole_e_Å": -0.61}, {"state": "the leaving gas", "is": "a molecule of AlBr₃", "lengths_Å": {"Al65–Br68": 2.22}, "bonded_neighbours_Å": {"Al65": "Br66 2.22, Br67 2.22, Br68 2.22", "Br68": "Al65 2.22"}, "bader_charges_e": {"Al65": 2.34, "Br68": -0.78}, "loewdin_charges_e": {"Al65": 0.85, "Br68": -0.21, "mean of all atoms": 0.06}, "homo_lumo_gap_eV": {"r²SCAN+rVV10": 5.58}}]}, "structures": {"about": "Positions in Å of the reacting groups and the atoms that hold them, with the vacuum along +z. The minima and saddles are r²SCAN+rVV10's. The slab is periodic in its plane, so two bonded atoms may be printed a cell apart.", "the path's start": "Al49 -0.05 6.52 12.81; Al52 1.38 4.04 13.04; Al53 2.88 6.53 12.92; Al61 -2.83 6.52 13.16; Al65 1.31 6.45 15.06; Br66 1.31 7.92 16.77; Br67 1.05 4.18 15.72; Br68 -2.75 6.34 15.51", "the saddle": "Al49 -0.03 6.53 12.76; Al52 1.39 4.03 13.04; Al53 2.83 6.52 12.94; Al61 -2.82 6.51 13.18; Al65 0.91 6.41 15.13; Br66 1.31 7.87 16.79; Br67 1.02 4.12 15.74; Br68 -2.38 6.39 15.54", "the path's end": "Al49 0.02 6.53 12.78; Al52 1.38 4.05 13.04; Al53 2.84 6.52 12.85; Al61 -2.82 6.51 13.06; Al65 -0.20 6.35 15.31; Br66 0.78 8.05 16.47; Br67 0.78 4.23 15.78; Br68 -2.56 6.25 15.74"}, "run_times": ["search for an adatom's site with the learned potential PET-MAD and D3(BJ), 2 runs (71 atoms): 322 to 354 s each on 16 vCPUs (AMD EPYC).", "r²SCAN+rVV10 relaxation, with the learned potential PET-MAD choosing the steps, 13 runs (67 to 71 atoms): 39 to 334 s each on 16 vCPUs (AMD EPYC, Intel Xeon, Intel Xeon 6975P-C).", "r²SCAN+rVV10 single point, with a search for lower electronic states, 18 runs (67 to 71 atoms): 82 to 575 s each on 16 vCPUs (AMD EPYC, AMD EPYC 9755, Intel Xeon, Intel Xeon 6975P-C).", "r²SCAN+rVV10 relaxations of a molecule in the DFT code, from several shapes and spins (4 atoms): 54 s on 8 vCPUs (AMD EPYC).", "starts for a second search with the learned potential PET-MAD and D3(BJ), 2 runs (71 atoms): 227 to 268 s each on 8 vCPUs (AMD EPYC).", "searches for saddles and their ends with a learned potential, and not DFT, 2 runs (71 atoms): 9 to 12 s each on one shared H100.", "single points on a second search's paths with the learned potential PET-MAD and D3(BJ), 2 runs (71 atoms): 49 to 71 s each on 4 vCPUs (Intel Xeon).", "search for the step's paths with the learned potential PET-MAD and D3(BJ), 2 runs (71 atoms): 508 to 817 s each on 16 vCPUs (AMD EPYC).", "r²SCAN+rVV10 search for saddles and their ends in the DFT code, with the learned potential PET-MAD choosing the steps (71 atoms): 1,551 s on 16 vCPUs (Intel Xeon).", "relaxations with the learned potential PET-MAD and D3(BJ) (67 atoms): 526 s on 8 vCPUs (AMD EPYC).", "r²SCAN+rVV10 relaxation of a molecule in the DFT code, with the learned potential PET-MAD choosing the steps, 2 runs (4 atoms): 17 to 55 s each on 8 vCPUs (AMD EPYC, Intel Xeon).", "r²SCAN+rVV10 single point of a molecule in the DFT code, with a search for lower electronic states, 3 runs (4 atoms): 28 to 59 s each on 8 vCPUs (AMD EPYC 9755, Intel Xeon).", "rev-vdW-DF2 single point of a molecule in the DFT code, with a search for lower electronic states (4 atoms): 44 s on 8 vCPUs (Intel Xeon).", "RPBE single point of a molecule in the DFT code, with a search for lower electronic states (4 atoms): 26 s on 8 vCPUs (Intel Xeon).", "rev-vdW-DF2 single point, with a search for lower electronic states, 2 runs (71 atoms): 83 to 113 s each on 16 vCPUs (AMD EPYC, Intel Xeon).", "RPBE single point, with a search for lower electronic states, 2 runs (71 atoms): 86 to 94 s each on 16 vCPUs (AMD EPYC, Intel Xeon).", "rev-vdW-DF2 single points on 3 structures in the DFT code, with a search for lower electronic states (71 atoms): 753 s on 16 vCPUs (Intel Xeon).", "RPBE single points on 3 structures in the DFT code, with a search for lower electronic states (71 atoms): 393 s on 16 vCPUs (Intel Xeon).", "r²SCAN+rVV10 single points on 3 structures in the DFT code, with a search for lower electronic states (71 atoms): 792 s on 16 vCPUs (AMD EPYC).", "r²SCAN+rVV10 force constants by finite differences in the DFT code, 4 runs (67 to 71 atoms): 288 to 1,270 s each on 16 vCPUs (AMD EPYC, AMD EPYC 9755, Intel Xeon).", "r²SCAN+rVV10 force constants by finite differences in the DFT code (4 atoms): 176 s on 8 vCPUs (Intel Xeon)."]}